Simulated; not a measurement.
{"formula": "Rb2NiPd2S4", "space_group": "Fmmm", "property": "refractive index and optical absorption", "method": {"name": "r²SCAN by independent particles, moved to HSE06's gap, without excitons, local fields, phonons or spin–orbit coupling", "program": "dft", "known_error": "In our tests on 54 crystals with direct gaps over 1.2 eV, it missed the refractive index measured below the gap by 3% on average, while Abbe numbers were about a quarter too high, and absorption near the edge was often only half the measured."}, "notes": ["The onsets share the error of HSE06's gap. In our tests on eight compounds of Cr, Fe, Co or Ni without moments, HSE06's gap was always wider than the measured one, by 0.5 to 2.3 eV, about as much as it lay above plain r²SCAN's.", "Coordinates of k are in the reciprocal axes of the conventional cell.", "The remaining notes are on the crystal's structure and ground state.", "The gap in r²SCAN is typically 20 to 30% too narrow, by our tests."], "structure": {"cell": {"a": 6.288, "b": 10.194, "c": 13.655}, "sites": [["Rb", "8i", 0, 0, 0.3406], ["Ni", "4a", 0, 0, 0], ["Pd", "8e", 0.25, 0.25, 0], ["S", "16m", 0, 0.1595, 0.1093]], "relaxed_in": "r²SCAN", "starting_structure": "a calculated one from the Open Quantum Materials Database"}, "values": {"refractive_index_at_long_wavelengths": 2.46, "electronic_permittivity": 6.05, "refractive_index_at_589_nm": 2.79, "refractive_index_at_589_nm_by_polarisation": {"along a": 2.84, "along b": 2.72, "along c": 2.8}, "birefringence_at_long_wavelengths": 0.137, "birefringence_at_589_nm": 0.121, "abbe_number": null, "onset_of_direct_absorption_at_1_per_μm_eV": 2.38, "onset_above_band_gap_eV": 0.35, "onset_of_direct_absorption_at_10_per_μm_eV": 2.69, "direct_absorption_at_589_nm_per_μm": 0, "efficiency_of_an_ideal_solar_cell_0.5_μm_thick_by_direct_absorption_percent": 12.9}, "ground_state": {"method": "r²SCAN", "program": "dft", "energy_above_hull_meV_per_atom": 0, "magnetic_order": "none"}, "notes_on_the_results": {"notes": ["Every transition is moved up by 0.97 eV, which makes the least direct gap 2.25 eV, as in HSE06. The band gap in HSE06 is 2.03 eV, and without phonons nothing is absorbed between the two.", "The transition across r²SCAN's least direct gap, at a point near k = (0.42, 0.01, 1), is forbidden or nearly so: its Kane energy 2|p|²/m is under 0.01 eV. The first transition at that point whose mean Kane energy is 1 eV or more lies 1.92 eV higher.", "Some polarisation reaches 1 per μm at 2.34 eV, and at 2.85 eV all of them do, a spread of 0.52 eV. By axis, it is first reached at 2.82 eV along a, 2.85 eV along b and 2.34 eV along c.", "Up to 9 eV, the mean ε₂, smoothed by 0.1 eV, has peaks of 7.0 at 3.2 eV, 8.8 at 3.8 eV, 5.5 at 6.3 eV and 5.3 at 7.5 eV.", "The mean index rises by 0.3928 from 656 to 486 nm, for an Abbe number of 4.6, which doesn't count, since the crystal absorbs at or near those wavelengths.", "Sunlight (AM1.5G) offers 13.9 mA/cm² above the band gap of 2.03 eV, of which a film 500 nm thick on a mirror, with no reflection at its front, absorbs 8.1 by direct transitions. With only the radiative loss of a perfect absorber with that gap, a film's efficiency would be 12.9%."]}, "run_times": {"this_property": ["HSE06 single point with band energies (9 atoms, 84 k-points, bands at 7 k-points): 14 s on 16 vCPUs (AMD EPYC).", "r²SCAN single point with independent-particle optics (9 atoms, 84 k-points, 42-point k-mesh for the optics, 104 bands, k·p interpolation between the k-points): 51 s on 4 vCPUs (AMD EPYC).", "r²SCAN single point with independent-particle optics (9 atoms, 84 k-points, 1 k-point for the optics, 29 empty bands): 21 s on 4 vCPUs (Intel Xeon).", "Together these used 8.5 vCPU-minutes."]}}